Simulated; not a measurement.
{"material": "P-42₁m BaSe₃(100) on P4₂/ncm AuBr(001)", "family": "junctions of semiconductors and insulators", "design": {"substrate": "AuBr", "film": "BaSe3", "fit": 1}, "method": "One abrupt interface between two stoichiometric slabs in vacuum, at 0 K, with the film strained to the substrate. Indices are on the axes of each space group's standard setting. Each crystal was relaxed beforehand in r²SCAN+rVV10 in VASP. The learned potential PET-MAD ranked its faces and endings, and with D3 chose the arrangement, and but for magnetic metals and some other magnets set the film's thinning and inner displacements and each slab's far face, which DFT holds as they are. r²SCAN+rVV10 in our DFT code (PAW, 480 eV, dipole correction) relaxed up to 6 Å on each side of the interface, and the same atoms of each slab alone, for up to three pairs of endings. The values are those of the pair with the highest work of separation less the cost of its two cuts, which is the potential's less what the bare slabs gain in DFT. Band edges are those of the unstrained bulk crystals in HSE06, plus any spin–orbit shift from r²SCAN in VASP, lined up by the atoms' potentials in each slab's middle, and followed to the interface along any field there.", "check_against_measurements": {"summary": "The valence offsets were compared with published measurements on 103 pairs, whatever face was measured, and the conduction offsets on 40, many of them derived from measured gaps. They were 0.91 and 0.93 eV off (root mean square). Half of the valence offsets were within 0.38 eV, but 19 missed by over 1 eV, and the worst by 3.9 eV. Sorted afterwards, those with a face that is said to be made neutral by a partly filled plane, or with a warning of a field, did no better than predicting no change, and those with a gap of over 6 eV were about 1.2 eV off. The work and the dipole are unchecked. About a fifth of the library was added after this comparison: most of its magnets, ordered alloys and semimetals, every crystal of over 24 atoms, and those with Pr, Nd or a noble gas.", "properties": {"valence offset": {"bar": "missed, with a mean error in a change of 0.92 eV, against a bar of 0.35 and 1.76 for predicting no change", "least_change_taken_as_resolved": "0.95 eV"}, "conduction offset": {"bar": "missed, with a mean error in a change of 0.70 eV, against a bar of 0.35 and 1.42 for predicting no change", "least_change_taken_as_resolved": "0.95 eV"}}}, "warnings": ["Nothing tests how far the two crystals would react in time, or whether this interface could be grown. Other faces, endings or oxygen contents can give very different values."], "caution": "Some of these results are doubtful; see the notes after them.", "substrate": {"formula": "AuBr", "space_group": "P4_2/ncm", "lattice_lengths_A": [4.184, 4.184, 12.564], "face": "(001)", "cells_in_the_ending": 1, "outer_planes_before_relaxing": "Br, Au₂ at 2.0 Å", "on_the_relaxed_bare_face": "each element's outermost atom lies at a depth of 0.0 Å for Br and 2.0 Å for Au", "hse06_gap_eV": 2.5, "r2scan_rvv10_gap_without_spin_orbit_coupling_eV": 1.82, "spin_orbit_coupling_included": true, "bare_ionisation_energy_eV": 5.8, "bare_electron_affinity_eV": 3.3}, "film": {"formula": "BaSe3", "space_group": "P-42_1m", "lattice_lengths_A": [7.308, 7.308, 4.229], "face": "(100)", "cells_in_the_ending": 1, "outer_planes_before_relaxing": "Se, BaSe at 1.4 Å, Se at 2.8 Å", "on_the_relaxed_bare_face": "each element's outermost atom lies at a depth of 0.0 Å for Se and 1.7 Å for Ba", "note": "The lattice lengths are the unstrained crystal's, and the bare levels the strained film's.", "hse06_gap_eV": 1.86, "r2scan_rvv10_gap_without_spin_orbit_coupling_eV": 1.33, "spin_orbit_coupling_included": true, "bare_ionisation_energy_eV": 5.96, "bare_electron_affinity_eV": 4.1}, "fit": "3 cells of BaSe₃(100) on 5 of AuBr(001), with [001] along [100], in 87.5 Å² and 144 atoms; the film is strained by −1.1% and −4.6% in the plane and +3.4% along its normal", "values": {"valence_offset_eV": 0.08, "conduction_offset_eV": -0.57, "work_of_separation_J_per_m2": 0.21, "shortest_distance_across_A": 3.3, "interface_dipole_eV": 0.24, "alignment": "between types I and II, as the two valence edges are nearly level"}, "standard_errors": {}, "definitions": {"valence_offset_eV": "The film's valence edge less the substrate's.", "conduction_offset_eV": "The film's conduction edge less the substrate's.", "work_of_separation_J_per_m2": "The energy to part the interface into two relaxed slabs, with the film still strained.", "shortest_distance_across_A": "The shortest distance between an atom of the substrate and one of the film.", "interface_dipole_eV": "How far joining raises the film's levels against the substrate's, from where a common vacuum level puts them."}, "search": ["the learned potential PET-MAD, with D3's dispersion, relaxed 32 placings, and has a work of separation of 0.23 J/m² for this one", "AuBr ends, before relaxing and in one cell of its face, in Br, Au₂ at 2.0 Å", "BaSe₃ ends, before relaxing and in one cell of its face, in Se, BaSe at 1.4 Å, Se at 2.8 Å"], "other_endings": [], "bonding": "shortest distance across 3.30 Å (Se–Br, the film's atom first); contacts within 1.17 times their covalent radii and 0.7 Å of both atoms' shortest: Ba–Br 1.1 per nm² at 3.88 Å", "structure": {"cell_A": [[4.184, 0.0, 0.0], [0.0, 20.918, 0.0], [0.0, 0.0, 57.6]], "symbols": "Br Au Au Br Br Au Au Br Br Au Au Br Br Au Au Br Br Au Au Br Br Au Au Br Br Au Au Br Br Au Au Br Br Au Au Br Br Au Au Br Br Au Au Br Br Au Au Br Br Au Au Br Br Au Au Br Br Au Au Br Se Ba Se Se Se Ba Se Se Se Ba Se Se Se Ba Se Se Se Ba Se Se Se Ba Se Se Se Ba Se Se Se Ba Se Se Se Ba Se Se Se Ba Se Se Se Ba Se Se Se Ba Se Se Se Ba Se Se Se Ba Se Se Se Ba Se Se Se Ba Se Se Se Ba Se Se Se Ba Se Se Se Ba Se Se Se Ba Se Se Se Ba Se Se", "substrate_atoms": 60, "positions_from_the_learned_potential_A": [[0.0, 2.09, 6.53], [1.05, 1.04, 8.52], [3.14, 3.13, 8.53], [2.09, 20.91, 10.51], [0.0, 2.09, 12.81], [3.14, 1.05, 14.8], [1.05, 3.14, 14.8], [2.09, 0.0, 16.78], [0.02, 2.08, 19.2], [1.04, 1.03, 21.2], [3.16, 3.15, 21.18], [2.04, 20.78, 23.18], [0.0, 6.27, 6.53], [1.05, 5.22, 8.52], [3.14, 7.31, 8.53], [2.09, 4.18, 10.51], [0.0, 6.28, 12.81], [3.14, 5.23, 14.8], [1.05, 7.32, 14.8], [2.09, 4.18, 16.78], [0.08, 6.19, 19.01], [1.09, 5.22, 21.06], [3.16, 7.29, 20.92], [2.13, 4.29, 23.13], [0.0, 10.46, 6.53], [1.05, 9.41, 8.52], [3.14, 11.5, 8.53], [2.09, 8.36, 10.51], [0.0, 10.46, 12.81], [3.14, 9.41, 14.8], [1.05, 11.5, 14.8], [2.09, 8.37, 16.78], [4.05, 10.58, 19.12], [1.0, 9.44, 20.98], [3.11, 11.54, 21.22], [2.1, 8.33, 22.88], [0.0, 14.64, 6.53], [1.05, 13.59, 8.52], [3.14, 15.68, 8.53], [2.09, 12.54, 10.51], [0.0, 14.64, 12.81], [3.14, 13.6, 14.8], [1.05, 15.69, 14.8], [2.09, 12.55, 16.78], [0.15, 14.52, 19.11], [1.09, 13.58, 21.22], [3.22, 15.66, 20.97], [2.07, 12.53, 23.3], [0.0, 18.82, 6.53], [1.05, 17.78, 8.52], [3.14, 19.87, 8.53], [2.09, 16.73, 10.51], [0.0, 18.83, 12.81], [3.14, 17.78, 14.8], [1.05, 19.87, 14.8], [2.09, 16.73, 16.78], [4.11, 18.91, 19.03], [1.05, 17.82, 20.93], [3.11, 19.89, 21.08], [2.19, 16.81, 22.88], [0.21, 4.86, 51.07], [2.34, 6.79, 49.35], [3.04, 3.49, 49.72], [0.17, 2.12, 48.21], [0.28, 5.48, 47.18], [2.31, 3.33, 45.78], [1.6, 6.83, 45.73], [0.27, 1.22, 44.31], [0.16, 4.71, 43.43], [2.31, 6.83, 41.98], [3.02, 3.35, 41.99], [0.16, 1.99, 40.53], [0.27, 5.47, 39.65], [2.3, 3.35, 38.21], [1.59, 6.84, 38.21], [0.27, 1.22, 36.76], [0.16, 4.71, 35.88], [2.31, 6.83, 34.43], [3.02, 3.35, 34.44], [0.16, 1.99, 32.98], [0.27, 5.47, 32.1], [2.3, 3.36, 30.61], [1.6, 6.84, 30.69], [0.27, 1.2, 29.2], [0.18, 4.64, 28.26], [2.34, 6.87, 27.02], [3.03, 3.25, 26.79], [0.2, 1.93, 25.4], [0.21, 18.81, 51.07], [2.34, 20.73, 49.35], [3.04, 17.44, 49.72], [0.17, 16.07, 48.21], [0.28, 19.42, 47.18], [2.31, 17.27, 45.78], [1.6, 20.78, 45.73], [0.27, 15.17, 44.31], [0.16, 18.66, 43.43], [2.31, 20.78, 41.98], [3.02, 17.29, 41.99], [0.16, 15.94, 40.53], [0.27, 19.42, 39.65], [2.3, 17.3, 38.21], [1.59, 20.78, 38.21], [0.27, 15.17, 36.76], [0.16, 18.66, 35.88], [2.31, 20.78, 34.43], [3.02, 17.29, 34.44], [0.16, 15.94, 32.98], [0.27, 19.42, 32.1], [2.3, 17.32, 30.6], [1.58, 20.78, 30.67], [0.25, 15.15, 29.22], [0.15, 18.58, 28.2], [2.32, 20.85, 26.95], [3.0, 17.15, 26.79], [0.16, 15.76, 25.46], [0.21, 11.83, 51.07], [2.34, 13.76, 49.35], [3.04, 10.47, 49.72], [0.17, 9.1, 48.21], [0.28, 12.45, 47.18], [2.31, 10.3, 45.78], [1.6, 13.81, 45.73], [0.27, 8.19, 44.31], [0.16, 11.68, 43.43], [2.31, 13.8, 41.98], [3.02, 10.32, 41.99], [0.16, 8.96, 40.53], [0.27, 12.45, 39.65], [2.3, 10.32, 38.21], [1.59, 13.81, 38.21], [0.27, 8.19, 36.76], [0.16, 11.68, 35.88], [2.31, 13.8, 34.43], [3.02, 10.32, 34.44], [0.16, 8.96, 32.98], [0.27, 12.45, 32.1], [2.3, 10.33, 30.64], [1.58, 13.83, 30.68], [0.28, 8.17, 29.23], [0.16, 11.61, 28.32], [2.3, 13.79, 27.02], [3.02, 10.22, 26.86], [0.24, 8.92, 25.5]], "relaxed_positions_A": [[0.0, 2.09, 6.53], [1.05, 1.04, 8.52], [3.14, 3.13, 8.53], [2.09, 20.91, 10.51], [0.0, 2.09, 12.81], [3.14, 1.05, 14.8], [1.05, 3.14, 14.8], [2.09, 0.0, 16.78], [0.01, 2.08, 19.2], [1.04, 1.03, 21.19], [3.16, 3.14, 21.18], [2.07, 20.81, 23.15], [0.0, 6.27, 6.53], [1.05, 5.22, 8.52], [3.14, 7.31, 8.53], [2.09, 4.18, 10.51], [0.0, 6.28, 12.81], [3.14, 5.23, 14.8], [1.05, 7.32, 14.8], [2.09, 4.18, 16.78], [0.08, 6.18, 19.01], [1.1, 5.22, 21.06], [3.18, 7.29, 20.92], [2.11, 4.26, 23.12], [0.0, 10.46, 6.53], [1.05, 9.41, 8.52], [3.14, 11.5, 8.53], [2.09, 8.36, 10.51], [0.0, 10.46, 12.81], [3.14, 9.41, 14.8], [1.05, 11.5, 14.8], [2.09, 8.37, 16.78], [4.05, 10.58, 19.11], [1.0, 9.45, 20.97], [3.11, 11.54, 21.2], [2.15, 8.38, 22.86], [0.0, 14.64, 6.53], [1.05, 13.59, 8.52], [3.14, 15.68, 8.53], [2.09, 12.54, 10.51], [0.0, 14.64, 12.81], [3.14, 13.6, 14.8], [1.05, 15.69, 14.8], [2.09, 12.55, 16.78], [0.15, 14.52, 19.1], [1.09, 13.58, 21.21], [3.23, 15.66, 20.97], [2.06, 12.53, 23.26], [0.0, 18.82, 6.53], [1.05, 17.78, 8.52], [3.14, 19.87, 8.53], [2.09, 16.73, 10.51], [0.0, 18.83, 12.81], [3.14, 17.78, 14.8], [1.05, 19.87, 14.8], [2.09, 16.73, 16.78], [4.12, 18.92, 19.02], [1.05, 17.82, 20.93], [3.11, 19.89, 21.07], [2.17, 16.8, 22.86], [0.2, 4.89, 51.07], [2.33, 6.82, 49.35], [3.03, 3.52, 49.72], [0.16, 2.15, 48.21], [0.27, 5.51, 47.18], [2.3, 3.36, 45.78], [1.59, 6.86, 45.73], [0.26, 1.25, 44.31], [0.15, 4.74, 43.43], [2.3, 6.86, 41.98], [3.01, 3.37, 41.99], [0.15, 2.02, 40.54], [0.26, 5.5, 39.65], [2.29, 3.38, 38.21], [1.58, 6.86, 38.21], [0.26, 1.25, 36.76], [0.15, 4.74, 35.88], [2.3, 6.86, 34.43], [3.01, 3.37, 34.44], [0.15, 2.02, 32.98], [0.26, 5.5, 32.1], [2.28, 3.37, 30.63], [1.62, 6.83, 30.69], [0.27, 1.2, 29.22], [0.16, 4.6, 28.25], [2.34, 6.89, 27.09], [3.01, 3.25, 26.76], [0.2, 1.92, 25.38], [0.2, 18.84, 51.07], [2.33, 20.76, 49.35], [3.03, 17.47, 49.72], [0.16, 16.1, 48.21], [0.27, 19.45, 47.18], [2.3, 17.3, 45.78], [1.59, 20.81, 45.73], [0.26, 15.2, 44.31], [0.15, 18.68, 43.43], [2.3, 20.81, 41.98], [3.01, 17.32, 41.99], [0.15, 15.96, 40.54], [0.26, 19.45, 39.65], [2.29, 17.33, 38.21], [1.58, 20.81, 38.21], [0.26, 15.2, 36.76], [0.15, 18.68, 35.88], [2.3, 20.81, 34.43], [3.01, 17.32, 34.44], [0.15, 15.96, 32.98], [0.26, 19.45, 32.1], [2.28, 17.33, 30.62], [1.61, 20.78, 30.67], [0.26, 15.15, 29.24], [0.14, 18.55, 28.21], [2.33, 20.85, 27.02], [2.97, 17.15, 26.78], [0.16, 15.77, 25.45], [0.2, 11.86, 51.07], [2.33, 13.79, 49.35], [3.03, 10.49, 49.72], [0.16, 9.13, 48.21], [0.27, 12.48, 47.18], [2.3, 10.33, 45.78], [1.59, 13.84, 45.73], [0.26, 8.22, 44.31], [0.15, 11.71, 43.43], [2.3, 13.83, 41.98], [3.01, 10.35, 41.99], [0.15, 8.99, 40.54], [0.26, 12.47, 39.65], [2.29, 10.35, 38.21], [1.58, 13.84, 38.21], [0.26, 8.22, 36.76], [0.15, 11.71, 35.88], [2.3, 13.83, 34.43], [3.01, 10.35, 34.44], [0.15, 8.99, 32.98], [0.26, 12.47, 32.1], [2.28, 10.34, 30.66], [1.61, 13.82, 30.69], [0.28, 8.18, 29.25], [0.15, 11.58, 28.31], [2.31, 13.82, 27.09], [2.99, 10.22, 26.84], [0.22, 8.91, 25.48]], "largest_force_eV_per_A": 0.048}, "notes_on_the_results": {"warnings": ["The calculated cell of AuBr differs in shape from its measured one by over 5%, so the fit and the strains may not be the real crystal's."]}, "run_times": ["structure search with the learned potential PET-MAD and D3 (144 atoms): 129 s on 16 vCPUs (Intel Xeon).", "r²SCAN+rVV10 potentials and edges of a bulk crystal in our DFT code, 2 runs (8 atoms): 5 to 6 s each on 16 vCPUs (AMD EPYC).", "HSE06 band edges of a bulk crystal in our DFT code, 2 runs (8 atoms): 9 to 23 s each on 16 vCPUs (AMD EPYC).", "r²SCAN+rVV10 relaxation of a slab in our DFT code, 3 runs (60 to 144 atoms): 65 to 1,253 s each on 16 vCPUs (Intel Xeon).", "r²SCAN+rVV10 single point of a slab in our DFT code, 3 runs (60 to 144 atoms): 51 to 473 s each on 16 vCPUs (Intel Xeon)."]}